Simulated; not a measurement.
{"formula": "BaMoO4", "space_group": "I4_1/a", "property": "the optical frequencies, with the atoms that move in each", "method": {"name": "lattice dynamics at Γ, starting from the crystal as relaxed in optB86b-vdW", "program": "VASP 6.6.1", "run_in": "optB86b-vdW", "as_run": ["VASP calculated the vibrations at Γ from displacements in optB86b-vdW, for the relaxed crystal."], "in_general": "The harmonic frequencies at the zone centre of the primitive cell are calculated in the ground state's own method and magnetic order, for a metal or an insulator. They leave out the longitudinal shift, anharmonicity and the rest of the zone, so they can't show that a crystal is stable. Against 15 or more crystals' measurements, r²SCAN's and HSE06's highest frequency was typically 2 or 3% off, more if soft. Our DFT code gives the force constants, or VASP the forces on displaced atoms, from which our own scripts take them. The scripts impose the crystal's symmetry and the acoustic sum rule, and find the modes."}, "notes": ["VASP calculated the vibrations at Γ from displacements in optB86b-vdW, for the relaxed crystal."], "values": {"lowest_optical_vibration_at_Γ_in_cm⁻¹": 77, "highest_vibration_at_Γ_without_the_longitudinal_shift_in_cm⁻¹": 879}, "structure": {"origin_choice": 2, "cell": {"a": 5.597, "c": 12.741}, "sites": [["Ba", "4a", 0, 0.25, 0.125], ["Mo", "4b", 0, 0.25, 0.625], ["O", "16f", 0.1227, 0.0159, 0.703]], "relaxed_in": "optB86b-vdW", "starting_structure": "a measured one from the Crystallography Open Database"}, "notes_on_the_results": {"notes": ["Optical vibrations at Γ in cm⁻¹, each with the element that has the largest share of its kinetic energy: 77 (54% Mo), 78 (×2, 67% Ba), 96 (×2, 68% O), 112 (×2, 39% Mo), 127 (53% Ba), 134 (75% Ba), 145 (×2, 50% O), 150 (100% O), 195 (×2, 81% O), 200 (100% O), 271 (86% O), 308 (×2, 83% O), 314 (100% O), 317 (100% O), 337 (92% O), 350 (×2, 89% O), 364 (97% O), 367 (100% O), 783 (×2, 78% O), 786 (81% O), 796 (×2, 78% O), 823 (78% O), 878 (100% O), 879 (100% O). In a polar crystal these are the transverse frequencies.", "Each element's frequency in cm⁻¹, if one of its atoms moved in every primitive cell, all in step, with the other atoms held, as a root mean square over sites and directions: Ba 101, Mo 395 and O 487. The root mean square of all the frequencies at Γ, with the three acoustic ones as zero, is 431 cm⁻¹."]}, "run_times": {"this_calculation": ["VASP, optB86b-vdW forces in one displaced cell for Γ phonons, 10 runs (12 atoms, 4×4×4 k-mesh): 1.8 to 4.1 min each on 16 vCPUs, summing to 26 min."]}}